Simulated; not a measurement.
{"reaction": "Cu(hfac)(PMe3) → Cu(hfac) + PMe3", "what": "Loss of PMe3 from (hexafluoroacetylacetonato)(trimethylphosphine)copper as a neutral molecule, in the gas", "ligands": {"hfac": "hexafluoroacetylacetonato", "PMe3": "trimethylphosphine"}, "about": "Each species is calculated as one uncharged molecule in vacuum, in its lowest form found, whatever its form in a real solid, liquid or vapour. Molecules are chosen to fill series, and some have never been made.", "series": ["Loss of L from Cu(hfac)L as a neutral molecule, in the gas", "Loss of PMe3 from Cu(PMe3)Z as a neutral molecule, in the gas"], "method": {"program": "Our DFT code, in Gaussian basis sets, with all electrons and scalar relativity (X2C).", "structures": "Shapes, conformers and spins were searched with the learned potential OrbMol-v2. The lowest few of each spin were then relaxed in PBE0-D3(BJ), which also gave the harmonic vibrations. That used x2c-TZVPPall on C and H, and the energies' basis on other atoms.", "energies": "Single points on those structures, each with a search for lower electronic states, in x2c-TZVPPall (quadruple zeta from K on) with added diffuse functions, and with no counterpoise correction. Open shells are unrestricted, and so is a singlet where that lowers it. Each species has the spin that is lowest in ωB97M-V, which is the main method. ωB97M(2) is a double hybrid. Its second-order term can fail badly for a partly filled d shell, above all in the first row.", "CCSD(T)": "On restricted Hartree–Fock orbitals, in x2c-TZVPPall, plus MP2's change on going to x2c-QZVPPall with added diffuse functions. Hf to Hg instead have cc-pwCVTZ-PP and cc-pwCVQZ-PP, with core potentials. The valence is correlated, with any shells just under it, and the rest is frozen. It isn't extrapolated to a complete basis.", "ωB97M-V in PySCF": "A repeat in a second code, PySCF, on the same structures, in def2-TZVPPD, which has core potentials beyond Kr and otherwise no relativity.", "thermal_terms": "An ideal gas at 1 bar, of rigid rotors with PBE0-D3(BJ)'s unscaled harmonic vibrations. The entropy of modes under about 100 cm⁻¹ is damped by Grimme's formula. Only one conformer counts, so entropies and free energies of floppy molecules are rough. All the methods share these terms, and the spin–orbit shift.", "charges_and_bond_orders": "Intrinsic charges and spin populations come from our DFT code's own form of intrinsic atomic orbitals, and bond orders are Wiberg–Mayer indices in similar orbitals.", "spin_orbit_coupling": "Only degenerate radicals' first-order lowering is counted, from their PBE0 orbitals, or for a free atom from our DFT code's built-in PBE atom."}, "check_against_measurements": "On 25 measured binding enthalpies of neutral ligands (mostly CO on transition metals, and amines and ethers on group 13), ωB97M-V is off by a mean of 13 kJ/mol (12%), and misses the marks that were set beforehand. Its changes between like molecules are 52% off, and 23 of the 27 clear ones have the right sign. The other methods' mean errors are PBE0-D3(BJ) 14% (a miss), r²SCAN-D4 17% (a miss), ωB97M(2) 27% (a miss), CCSD(T) 9.9% on 18. CCSD(T)'s leaves out 2 cases with a free Cu atom or opposed spins, withheld by a rule made after this check showed that such values can be far off.", "check_of_the_search": "Of 139 random reactions that were searched again, with 2.5 times the effort and other random starts, 0 of 263 species and 2 of 32 saddles came out over 4 kJ/mol lower. The largest fall in a barrier was 41 kJ/mol (13%). The reaction enthalpies moved by a mean of 0.1 kJ/mol (0.04%). That leaves out 1 whose repeat hadn't ended.", "products_less_reactants": {"enthalpy_at_298_K_kJ_per_mol": {"ωB97M-V": 185.9, "PBE0-D3(BJ)": 198.2, "r²SCAN-D4": 220.9, "ωB97M(2)": 207.9, "CCSD(T)": 194.2, "ωB97M-V in PySCF": 176.3}, "agreement": "The 6 values agree on its sign. They span 45 kJ/mol, or 24% of ωB97M-V's.", "its_parts_kJ_per_mol": {"ωB97M-V electronic energy": 193.0, "spin–orbit shift": 0.0, "PBE0-D3(BJ) zero-point energy": -4.8, "heating to 298 K": -2.3}, "PBE0-D3(BJ)_entropy_at_298_K_J_per_mol_K": 149, "ωB97M-V_Gibbs_energy_at_1_bar_kJ_per_mol": {"298 K": 142, "500 K": 108, "700 K": 75}, "D3(BJ)_dispersion's_part_of_PBE0's_value_kJ_per_mol": 13.1}, "the_broken_bond_in_PBE0-D3(BJ)": {"ligand": "PMe3", "distances_Å": {"Cu–P": 2.133}, "bond_order": 0.56, "relaxed_force_constant_N_per_m": 171, "ligand's_intrinsic_charge_e": 0.2, "ligand's_Bader_charge_e": 0.26, "electronic_energy_to_part_the_unrelaxed_fragments_kJ_per_mol": 225, "their_relaxation_afterwards_kJ_per_mol": {"the rest": -16, "the ligand": -5}}, "ceilings_on_the_rate": {"method": "A rough ceiling, as no path was searched: the equilibrium constant, times the rate at which the two products would rejoin if every collision of hard spheres 5 Å across did so, and at most kT/h. A barrier to rejoining, a change of spin or the need to line up makes the real rate lower, perhaps by powers of ten. It's the forward rate alone, in the high-pressure limit, so a small molecule at a reactor's pressure can be far slower, and a surface far faster. The rates aren't checked against measurements, and an error of 10 kJ/mol changes one 8-fold at 300 °C. The methods share their entropies, whose error can be tenfold too, and isn't in the spread.", "200 °C": {"log10_of_the_rate_per_s": {"ωB97M-V": -2.8, "PBE0-D3(BJ)": -4.1, "r²SCAN-D4": -6.6, "ωB97M(2)": -5.2, "CCSD(T)": -3.7}, "spread_across_methods_in_powers_of_ten": 3.9, "in_ωB97M-V": {"set_by": "the products' parting", "ΔH_kJ_per_mol": 183, "log10_of_the_prefactor_of_exp(−ΔH/RT)_per_s": 17.5}}, "300 °C": {"log10_of_the_rate_per_s": {"ωB97M-V": 0.9, "PBE0-D3(BJ)": -0.3, "r²SCAN-D4": -2.3, "ωB97M(2)": -1.1, "CCSD(T)": 0.1}, "spread_across_methods_in_powers_of_ten": 3.2, "in_ωB97M-V": {"set_by": "the products' parting", "ΔH_kJ_per_mol": 182, "log10_of_the_prefactor_of_exp(−ΔH/RT)_per_s": 17.4}}, "400 °C": {"log10_of_the_rate_per_s": {"ωB97M-V": 3.4, "PBE0-D3(BJ)": 2.5, "r²SCAN-D4": 0.7, "ωB97M(2)": 1.7, "CCSD(T)": 2.8}, "spread_across_methods_in_powers_of_ten": 2.7, "in_ωB97M-V": {"set_by": "the products' parting", "ΔH_kJ_per_mol": 180, "log10_of_the_prefactor_of_exp(−ΔH/RT)_per_s": 17.4}}}, "species": [{"species": "Cu(hfac)(PMe3)", "name": "(hexafluoroacetylacetonato)(trimethylphosphine)copper", "formula": "C8H10CuF6O2P", "spin": "singlet", "starts_relaxed": {"by the learned potential": 48, "by DFT, until clearly higher": 3}, "in_PBE0-D3(BJ)": {"bonds_to_the_centre": [{"ligand": "hfac", "count": 1, "binds": "by 2 of its 2 possible donor atoms", "distances_Å": {"Cu–O": [1.982, 1.982]}, "sum_of_those_bonds'_orders": 0.37, "ligand's_intrinsic_charge_e": -0.82}, {"ligand": "PMe3", "count": 1, "distances_Å": {"Cu–P": 2.133}, "bond_order": 0.56, "relaxed_force_constant_N_per_m": 171, "ligand's_intrinsic_charge_e": 0.2}], "angles_degrees": {"O–Cu–O": [92], "O–Cu–P": [133, 134]}, "centre's_charge_e": {"intrinsic": 0.61, "Bader": 0.54}, "dipole_moment_D": 7.34, "highest_filled_level_eV": -6.53, "orbital_gap_eV": 4.59, "zero_point_energy_kJ_per_mol": 476.6, "entropy_at_298_K_J_per_mol_K": 641, "strongest_harmonic_infrared_bands_[cm⁻¹,km/mol]": [[1188, 488], [1230, 489], [1280, 439], [1590, 262], [1706, 437]], "atoms_Å": "Cu 0.000 0.000 0.000; F -3.794 1.433 -2.283; C -3.854 1.543 -0.954; F -4.596 0.533 -0.494; F -4.497 2.679 -0.671; C -2.439 1.480 -0.351; O -1.837 0.419 -0.614; C -1.994 2.570 0.396; C -0.728 2.602 0.980; C -0.333 3.853 1.786; F 0.755 4.417 1.257; F -1.293 4.781 1.822; F -0.048 3.518 3.047; O 0.168 1.734 0.946; H -2.649 3.414 0.526; C 1.787 -2.005 -1.986; P 1.289 -1.678 -0.264; C 0.600 -3.279 0.263; C 2.888 -1.627 0.608; H 2.316 -1.138 -2.383; H 2.435 -2.881 -2.048; H 0.897 -2.168 -2.595; H 1.308 -4.091 0.085; H 0.359 -3.240 1.326; H -0.321 -3.475 -0.287; H 3.447 -0.749 0.286; H 2.712 -1.539 1.680; H 3.477 -2.525 0.410"}}, {"species": "Cu(hfac)", "name": "(hexafluoroacetylacetonato)copper", "formula": "C5HCuF6O2", "spin": "singlet", "spins_tried": ["singlet", "triplet"], "starts_relaxed": {"by the learned potential": 30, "by DFT, until clearly higher": 4}, "in_PBE0-D3(BJ)": {"bonds_to_the_centre": [{"ligand": "hfac", "count": 1, "binds": "by 2 of its 2 possible donor atoms", "distances_Å": {"Cu–O": [1.897, 1.897]}, "sum_of_those_bonds'_orders": 0.55, "ligand's_intrinsic_charge_e": -0.76}], "angles_degrees": {"O–Cu–O": [110]}, "centre's_charge_e": {"intrinsic": 0.76, "Bader": 0.74}, "dipole_moment_D": 2.57, "highest_filled_level_eV": -7.0, "orbital_gap_eV": 4.3, "zero_point_energy_kJ_per_mol": 176.5, "entropy_at_298_K_J_per_mol_K": 475, "strongest_harmonic_infrared_bands_[cm⁻¹,km/mol]": [[1197, 508], [1225, 279], [1237, 415], [1288, 374], [1522, 434]], "atoms_Å": "Cu 0.000 0.000 0.000; F -2.976 2.127 3.443; C -1.777 1.558 3.316; F -1.729 0.519 4.149; F -0.861 2.445 3.707; C -1.475 1.092 1.879; O -0.338 0.563 1.779; C -2.459 1.305 0.907; C -2.400 0.966 -0.449; C -3.621 1.309 -1.325; F -4.114 0.197 -1.870; F -3.256 2.127 -2.312; F -4.604 1.901 -0.646; O -1.486 0.406 -1.107; H -3.364 1.785 1.241"}}, {"species": "PMe3", "name": "trimethylphosphine", "formula": "C3H9P", "smiles": "CP(C)C", "spin": "singlet"}], "run_times": ["search over shapes, conformers and spins, with the learned potential OrbMol-v2, 3 runs (13 to 28 atoms): 17 to 215 s each on 4 vCPUs (AMD EPYC).", "PBE0-D3(BJ) relaxations and vibrations, in our DFT code (28 atoms): 782 s on 16 vCPUs (AMD EPYC).", "single points in four functionals, with PBE0's charges and bond orders, in our DFT code (28 atoms): 177 s on 16 vCPUs (AMD EPYC).", "PBE0-D3(BJ) relaxations and vibrations, in our DFT code (15 atoms): 491 s on 8 vCPUs (AMD EPYC).", "single points in four functionals, with PBE0's charges and bond orders, in our DFT code (15 atoms): 517 s on 8 vCPUs (AMD EPYC).", "PBE0-D3(BJ) relaxations and vibrations, in our DFT code (13 atoms): 23 s on 4 vCPUs (AMD EPYC).", "single points in four functionals, with PBE0's charges and bond orders, in our DFT code (13 atoms): 56 s on 4 vCPUs (AMD EPYC).", "CCSD(T) in a triple-zeta basis, and MP2 in a quadruple-zeta one, in our DFT code (28 atoms): 87 s on one H200.", "CCSD(T) in a triple-zeta basis, and MP2 in a quadruple-zeta one, in our DFT code (15 atoms): 38 s on one H100.", "CCSD(T) in a triple-zeta basis, and MP2 in a quadruple-zeta one, in our DFT code (13 atoms): 18 s on 16 vCPUs (AMD EPYC).", "PBE0-D3(BJ) single points of the two unrelaxed fragments, in our DFT code (15 atoms): 49 s on 8 vCPUs (AMD EPYC)."]}